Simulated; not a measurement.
{"title": "The residual resistivity of NiAl (CsCl type) with Si on sites of Al, 6.1 for each 100 of all its sites, which is 12% of its Al sites", "composition, at.%": {"Ni": 50.0, "Al": 43.9, "Si": 6.1}, "the perfect crystal": "NiAl (CsCl type), Pm-3m (221)", "series": ["The residual resistivity of NiAl (CsCl type) with Si on sites of Al", "The residual resistivity of NiAl (CsCl type) with defects, about 6 for each 100 of all the crystal's sites", "The residual resistivity of aluminides with Si on sites of Al, about 6 for each 100 of all the crystal's sites"], "method": "The Kubo–Greenwood formula, summed by our own script on the levels and velocities of plane-wave PAW DFT in VASP 6.6.1, in r²SCAN, PBEsol and LDA, all on structures that PBEsol relaxed at 400 eV on 2×2×2 k-points. Each method has one self-consistent run on each cell, on 8 other inequivalent k-points, at 400 eV, with a Gaussian smearing of 0.1 eV and the PBE PAW datasets Al, Si and Ni. These cells have no spin, since PBEsol, begun with parallel moments, had kept none over 0.15 μB by the end of its relaxation, though its iterations can lose weak ones. A periodic cell conducts perfectly by itself, so each one's conductivity, as a mean over directions, was summed with an added scattering rate η of 0.1 to 0.5 eV (a Lorentzian's half width), and fitted to 1/(ρ + aη) + cη. The result is the cells' mean ρ, and the extrapolation is our own. The atoms are at rest, so it leaves out phonons, as well as grain boundaries, surfaces, spin–orbit coupling and localisation beyond the cell.", "structures found by": "Three supercells of different shapes each had 106 Ni and 106 Al sites. In each, 13 random Al atoms were replaced by Si. Each cell was shaken and relaxed on the learned potential PET-MAD, and PBEsol then relaxed its atoms and its cell. The disorder is frozen in, and wasn't annealed. We didn't calculate whether the crystal would hold so much, or would hold it in this form, so a real film may instead have other defects, clusters or a second phase.", "our tests": "We compared about 680 of our results with about 3 defects for each 100 sites, in PBEsol, with the dilute limit by another method and program, which they needn't match exactly. In hosts with ample carriers, about 530 defects with no spin gave a median of 0.99 times that limit, with four fifths between 0.78 and 1.22 times, and all between 0.3 and 2.5. Another 70 weak scatterers, whose limit is under 5 µΩ·cm, gave 0.8 to 2.3 times, and 34 that were run with spin 0.2 to 1.9. In semimetals and other hosts with few carriers, 46 gave 0.1 to 3.3 times. That leaves out the cases that we call unresolved and ten whose guests lay in another place, and no larger amount was compared. The functionals share these errors, so their spread is no bound on them.", "lab check": "This method narrowly passed its lab check on crystals. r²SCAN (or PBEsol, for three with moments) was off by a factor of 1.32 on average, where our limit for passing is 1.35, against the measured residual resistivities of 21 crystals with 2 to 26% of vacancies or solutes. It gave 0.6 to 1.3 times the measured value, but 3.5 times for one nitride whose perfect crystal is unstable. It put in the right order all ten pairs that differ only in amount, and whose measured values differ by over 20%. None had interstitials or exchanged atoms, and none was of NiAl, TiN, Ru, Mo, Rh or Ir.", "results": {"r²SCAN": {"the residual resistivity, in µΩ·cm": 3.7, "the same from each cell alone, µΩ·cm": [3.7, 3.3, 4.0], "the same from η of 0.2 to 0.6 eV, µΩ·cm": 4.2, "the same for the perfect crystal, which should give zero, µΩ·cm": 0.3, "states at the Fermi level, per eV and atom": 0.36, "the perfect crystal's states there": 0.38}, "PBEsol": {"the residual resistivity, in µΩ·cm": 3.5, "the same from each cell alone, µΩ·cm": [3.5, 3.3, 3.8], "the same from η of 0.2 to 0.6 eV, µΩ·cm": 4.1, "the same for the perfect crystal, which should give zero, µΩ·cm": 0.3, "states at the Fermi level, per eV and atom": 0.37, "the perfect crystal's states there": 0.39}, "LDA": {"the residual resistivity, in µΩ·cm": 3.5, "the same from each cell alone, µΩ·cm": [3.4, 3.4, 3.8], "the same from η of 0.2 to 0.6 eV, µΩ·cm": 4.0, "the same for the perfect crystal, which should give zero, µΩ·cm": 0.3, "states at the Fermi level, per eV and atom": 0.37, "the perfect crystal's states there": 0.39}}, "the methods' range, as % of their mean": 6, "the resistivity over the number of defects for each 100 of all the sites, µΩ·cm": {"r²SCAN": 0.6, "PBEsol": 0.57, "LDA": 0.57}, "each element's rough share of the states at the Fermi level within the atoms' spheres, in r²SCAN, %": {"Ni": 90, "Al": 8, "Si": 2}, "the relaxed cells, in PBEsol": {"density, g/cm³": 6.15, "the perfect crystal's density, g/cm³": 6.1, "swelling over the perfect crystal with as many sites, % by volume (unsure by 0.5 points or more)": -0.8, "the largest principal strain of any cell against the perfect crystal, at equal volumes, % (unsure by up to 2 points)": 0.4, "rms move of the atoms from their sites, Å": 0.06, "shortest and typical distance from an atom of the first element to the nearest of the second, Å": {"Si–Si": [2.89, 3.64], "Si–Al": [2.8, 2.84], "Si–Ni": [2.34, 2.38], "Al–Al": [2.76, 2.82], "Al–Ni": [2.41, 2.46], "Ni–Ni": [2.54, 2.77]}}, "the first cell": {"vectors, Å": [[-0.001, -11.428, 5.698], [2.845, -5.703, -11.374], [14.255, 2.858, 2.848]], "atoms, Å": [["Al", 4.3, -9.98, -7.13], ["Al", 4.3, -15.66, -4.26], ["Al", 4.25, -12.84, -4.24], ["Al", 4.29, -12.85, -1.39], ["Al", 4.28, -10.0, -4.27], ["Al", 4.29, -10.02, -1.4], ["Al", 4.31, -10.02, 1.46], ["Al", 4.27, -10.01, 4.27], ["Al", 4.29, -7.11, -7.1], ["Al", 4.29, -7.14, -4.26], ["Al", 4.28, -7.14, -1.43], ["Al", 4.26, -7.15, 4.23], ["Al", 4.31, -4.25, -7.11], ["Al", 4.26, -4.28, -4.26], ["Al", 4.29, -4.27, -1.43], ["Al", 7.11, -9.99, -7.11], ["Al", 4.25, -12.86, 1.45], ["Al", 4.27, -1.43, -1.43], ["Al", 4.31, -1.39, 1.42], ["Al", 7.12, -15.7, -4.3], ["Al", 7.13, -12.86, -1.39], ["Al", 7.12, -10.0, -4.27], ["Al", 7.09, -10.0, -1.39], ["Al", 7.15, -9.97, 1.45], ["Al", 7.1, -10.01, 4.28], ["Al", 7.12, -7.12, -7.12], ["Al", 7.12, -7.18, -4.25], ["Al", 7.11, -7.14, -1.41], ["Al", 7.16, -7.14, 1.4], ["Al", 9.99, -12.85, -4.25], ["Al", 7.12, -4.26, -7.14], ["Al", 7.11, -4.29, -1.37], ["Al", 7.15, -4.28, 1.43], ["Al", 7.1, -4.28, 4.25], ["Al", 7.11, -1.44, -1.38], ["Al", 7.14, -1.41, 1.42], ["Al", 9.95, -7.12, -7.1], ["Al", 7.13, -10.0, 7.1], ["Al", 9.93, -12.88, -1.4], ["Al", 9.95, -10.0, -4.29], ["Al", 9.96, -9.99, 1.46], ["Al", 9.95, -7.14, -4.25], ["Al", 9.97, -7.12, -1.42], ["Al", 9.98, -7.15, 1.43], ["Al", 10.0, -7.11, 4.28], ["Al", 12.81, -12.84, -4.24], ["Al", 9.94, -4.25, -7.09], ["Al", 9.98, -4.27, -4.24], ["Al", 9.97, -4.3, -1.42], ["Al", 9.98, -4.29, 1.44], ["Al", 9.97, -4.28, 4.28], ["Al", 9.98, -1.41, -4.27], ["Al", 9.97, -1.41, 1.45], ["Al", 12.81, -7.13, -7.09], ["Al", 9.98, 1.45, 1.45], ["Al", 12.78, -12.84, -1.41], ["Al", 12.8, -10.01, -4.25], ["Al", 12.85, -10.01, -1.42], ["Al", 12.82, -10.01, 1.44], ["Al", 12.85, -10.0, 4.28], ["Al", 12.8, -7.15, -4.25], ["Al", 12.82, -7.15, -1.42], ["Al", 12.82, -7.16, 1.43], ["Al", 12.82, -7.14, 4.28], ["Al", 12.84, -7.16, 7.1], ["Al", 12.81, -4.26, -7.09], ["Al", 12.83, -4.26, -4.26], ["Al", 12.83, -4.28, -1.42], ["Al", 12.83, -4.28, 1.43], ["Al", 12.83, -4.29, 4.28], ["Al", 15.66, -10.0, -4.26], ["Al", 12.81, -1.4, -4.26], ["Al", 12.85, -1.41, -1.41], ["Al", 12.82, -1.41, 1.43], ["Al", 12.84, -1.44, 4.29], ["Al", 12.83, 1.44, 1.42], ["Al", 15.65, -4.29, -7.1], ["Al", 15.69, -9.96, -1.42], ["Al", 15.68, -9.99, 1.43], ["Al", 1.42, -12.89, 1.43], ["Al", 15.69, -7.13, -4.27], ["Al", 15.69, -7.14, -1.44], ["Al", 1.43, -9.99, -1.44], ["Al", 1.43, -10.02, 4.31], ["Al", 15.69, -4.27, -4.27], ["Al", 15.69, -4.28, -1.42], ["Al", 1.44, -7.14, -1.41], ["Al", 1.41, -7.13, 1.4], ["Al", 15.69, -1.42, -4.24], ["Al", 1.43, -4.29, -4.25], ["Al", 1.44, -4.3, -1.4], ["Al", 1.41, -4.31, 1.42], ["Al", 1.42, -1.43, -1.43], ["Si", 4.27, -7.21, 1.43], ["Si", 4.27, -4.23, 1.44], ["Si", 7.12, -12.83, -4.28], ["Si", 7.11, -7.13, 4.26], ["Si", 7.12, -4.32, -4.24], ["Si", 7.15, -12.78, 1.47], ["Si", 9.95, -10.01, -1.42], ["Si", 9.97, -9.93, 4.29], ["Si", 9.97, -1.48, -1.42], ["Si", 15.7, -12.84, -1.41], ["Si", 1.42, -10.01, 1.42], ["Si", 4.28, -12.85, -7.12], ["Si", 4.27, -7.12, -9.96], ["Ni", 0.05, -5.78, 2.89], ["Ni", 2.85, -5.7, -11.3], ["Ni", 2.85, -14.28, -5.68], ["Ni", 2.82, -14.31, -2.86], ["Ni", 2.9, -11.46, -5.75], ["Ni", 2.86, -11.41, -2.83], ["Ni", 2.82, -11.39, 0.05], ["Ni", 2.8, -11.39, 2.82], ["Ni", 2.9, -8.51, -8.57], ["Ni", 2.87, -8.56, -5.7], ["Ni", 2.86, -8.57, -2.84], ["Ni", 2.85, -8.6, 0.08], ["Ni", 2.8, -8.57, 2.82], ["Ni", 2.86, -5.69, -8.6], ["Ni", 2.86, -5.7, -5.69], ["Ni", 2.87, -5.71, -2.83], ["Ni", 2.95, -5.71, 0.09], ["Ni", 2.91, -5.74, 2.78], ["Ni", 2.86, -2.86, -5.7], ["Ni", 2.85, -2.87, -2.83], ["Ni", 2.85, -2.84, 0.06], ["Ni", 2.81, -0.04, 0.03], ["Ni", 5.68, -14.18, -5.7], ["Ni", 5.75, -14.21, -2.89], ["Ni", 5.69, -11.49, -5.71], ["Ni", 5.74, -11.47, -2.87], ["Ni", 5.75, -11.47, 0.08], ["Ni", 5.74, -11.48, 2.84], ["Ni", 5.69, -8.54, -8.6], ["Ni", 5.71, -8.58, -5.69], ["Ni", 5.7, -8.58, -2.82], ["Ni", 5.66, -8.53, 0.05], ["Ni", 5.73, -8.49, 2.85], ["Ni", 5.7, -8.5, 5.66], ["Ni", 5.67, -5.73, -8.57], ["Ni", 5.74, -5.66, -5.66], ["Ni", 5.74, -5.67, -2.87], ["Ni", 5.61, -5.71, 0.11], ["Ni", 5.64, -5.74, 2.78], ["Ni", 5.79, -2.85, -5.58], ["Ni", 5.79, -2.85, -2.91], ["Ni", 5.66, -2.89, 0.05], ["Ni", 5.66, -2.89, 2.81], ["Ni", 5.7, 0.01, -0.02], ["Ni", 8.49, -14.23, -2.91], ["Ni", 8.54, -11.5, -5.7], ["Ni", 8.53, -11.43, -2.84], ["Ni", 8.55, -11.4, 0.02], ["Ni", 8.61, -11.45, 2.93], ["Ni", 8.53, -8.57, -5.7], ["Ni", 8.57, -8.63, -2.79], ["Ni", 8.59, -8.61, -0.04], ["Ni", 8.54, -8.54, 2.94], ["Ni", 8.55, -8.56, 5.64], ["Ni", 8.56, -5.68, -8.54], ["Ni", 8.5, -5.66, -5.65], ["Ni", 8.5, -5.67, -2.86], ["Ni", 8.56, -5.71, 0.01], ["Ni", 8.51, -5.75, 2.89], ["Ni", 8.45, -2.85, -5.56], ["Ni", 8.49, -2.82, -2.87], ["Ni", 8.59, -2.82, -0.02], ["Ni", 8.55, -2.85, 2.86], ["Ni", 8.64, 0.01, -0.09], ["Ni", 11.37, -14.28, -2.83], ["Ni", 11.34, -11.46, -5.73], ["Ni", 11.33, -11.38, -2.79], ["Ni", 11.33, -11.38, -0.04], ["Ni", 11.3, -11.41, 2.96], ["Ni", 11.37, -8.56, -5.68], ["Ni", 11.34, -8.62, -2.8], ["Ni", 11.36, -8.63, -0.03], ["Ni", 11.37, -8.61, 2.89], ["Ni", 11.37, -8.6, 5.68], ["Ni", 11.38, -5.68, -8.51], ["Ni", 11.38, -5.69, -5.66], ["Ni", 11.39, -5.71, -2.84], ["Ni", 11.41, -5.72, 0.01], ["Ni", 11.41, -5.71, 2.84], ["Ni", 11.4, -5.71, 5.71], ["Ni", 11.38, -2.84, -5.67], ["Ni", 11.37, -2.8, -2.8], ["Ni", 11.36, -2.81, -0.03], ["Ni", 11.4, -2.86, 2.86], ["Ni", 11.32, 0.02, -0.06], ["Ni", 11.39, 0.01, 2.86], ["Ni", 14.29, -14.22, -2.79], ["Ni", 14.31, -11.47, -2.79], ["Ni", 14.29, -11.46, -0.02], ["Ni", 14.25, -11.42, 2.85], ["Ni", 14.24, -8.57, -5.66], ["Ni", 14.25, -8.56, -2.85], ["Ni", 14.25, -8.57, 0.01], ["Ni", 14.29, -8.54, 2.88], ["Ni", 14.3, -8.53, 5.65], ["Ni", 14.25, -5.71, -5.67], ["Ni", 14.26, -5.7, -2.85], ["Ni", 14.25, -5.71, 0.0], ["Ni", 14.3, -5.76, 2.88], ["Ni", 14.34, -5.72, 5.7], ["Ni", 14.29, -2.79, -5.72], ["Ni", 14.25, -2.84, -2.84], ["Ni", 14.25, -2.85, 0.02], ["Ni", 14.24, -2.86, 2.85], ["Ni", 14.26, 0.0, 0.02], ["Ni", 14.29, 0.04, 2.89]]}, "run_times": ["relaxations with the learned potential PET-MAD, and not DFT, 4 runs (212 atoms): 16 to 32 s each on 4 vCPUs (AMD EPYC, Intel Xeon).", "PBEsol test for moments, in VASP, 4 runs (212 atoms): 1,094 to 1,815 s each on 32 vCPUs (AMD EPYC, Intel Xeon).", "PBEsol relaxation, in VASP, 4 runs (212 atoms): 527 to 2,988 s each on 32 vCPUs (AMD EPYC, Intel Xeon).", "r²SCAN single point with optical matrix elements, in VASP, 6 runs (212 atoms): 2,941 to 4,125 s each on 32 vCPUs (AMD EPYC, Intel Xeon).", "PBEsol single point with optical matrix elements, in VASP, 6 runs (212 atoms): 1,642 to 2,480 s each on 32 vCPUs (AMD EPYC, Intel Xeon).", "LDA single point with optical matrix elements, in VASP, 6 runs (212 atoms): 1,559 to 3,003 s each on 32 vCPUs (AMD EPYC, Intel Xeon)."]}